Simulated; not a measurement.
{"what": "Decomposition of Cu(hfac)2 in the gas", "formula": "CuC10H2O4F12", "abbreviations": {"hfac": "hexafluoroacetylacetonate, C5HO2F6"}, "about": "The first step by which one uncharged molecule falls into two, in the gas, which competes with atomic layer deposition. Routes of several steps, chains of radicals, reactions between molecules and those on surfaces weren't searched, and any of them can be far faster. The molecule is a precursor, a co-reactant or a possible by-product of a cycle that deposits a conductor, and may never have been made. Formulas show which atoms are joined, and no multiple bonds.", "method": {"program": "The DFT code, in Gaussian basis sets, with all electrons and scalar relativity (X2C), but for the values that are marked as in plane waves.", "search": "The learned potential OrbMol-v2 searched each species' shapes, conformers and spins. It also ranked the breaking of every bond outside a ring, and the usual eliminations, in which an atom or group moves through a ring of up to six to another that then leaves. It sought the saddles of up to six with low products. DFT followed the loss of each ligand from a metal, and what the potential found likeliest of the rest. Retro-ene steps, those that break two bonds of a ring, and most within one alkyl group weren't searched.", "structures": "The lowest few forms of each low spin, and the saddles, were relaxed in PBE0-D3(BJ), which also gave the harmonic vibrations. That used x2c-TZVPPall on C and H, and the energies' basis on other atoms.", "energies": "Single points on those structures, each with a search for lower electronic states, in x2c-TZVPPall (quadruple zeta from K on) with added diffuse functions, and with no counterpoise correction. Open shells are unrestricted, and so is a singlet where that lowers it. Each species has the spin that is lowest in ωB97M-V, which is the main method, and a saddle has the molecule's. ωB97M(2) is a double hybrid, which can fail badly for a partly filled d shell.", "plane_waves": "Four functionals that are used on metals' surfaces are shown for comparison, and enter no rate. They are PAW single points on the same structures and spins, with 10 Å or more between periodic images, and cutoffs centred on 510 or 570 eV. RPBE has no dispersion, and optB88-vdW is close kin to rev-vdW-DF2, so their agreement shows little.", "thermal_terms": "An ideal gas of rigid rotors with unscaled harmonic vibrations, in one conformer. The entropy of modes under about 100 cm⁻¹ is damped by Grimme's formula. All the methods share these terms, and the spin–orbit shift.", "charges_and_bond_orders": "Intrinsic charges come from the DFT code's own form of intrinsic atomic orbitals, and bond orders are Wiberg–Mayer indices in similar orbitals.", "rates": "A channel with a saddle has transition-state theory's rate, with no tunnelling. One without is a rough ceiling, as no path was calculated: the equilibrium constant, times the rate at which its products would rejoin at every collision of hard spheres 5 Å across. That ceiling and kT/h cap every channel. A barrier to rejoining, a change of spin or the need to line up can make the real rate lower by powers of ten. Each is then slowed to 100 Pa of N2 by Lindemann and Hinshelwood's formula, with strong collisions and harmonic states. They're forward rates alone, and an error of 10 kJ/mol changes one 8-fold at 300 °C. The shared entropies' error can be tenfold too, and isn't in the spread."}, "check_against_measurements": "On 30 measured transition metals' bond enthalpies (nearly all to F, Cl or methyl, and none of them to Zr or Hf), ωB97M-V is off by a mean of 18 kJ/mol (4.8%), and passes the marks that were set beforehand. On 36 measured main-group bond enthalpies (nearly all to H, halogens or alkyls, and none of them to Ga or In), ωB97M-V is off by a mean of 10 kJ/mol (3.1%), and passes the marks that were set beforehand. A check on 9 measured activation energies (of β-hydride elimination from alkyls of B, Al and Ga, and of the decay of SiH4, Si2H6 and GeH4) missed its marks, as only 5 gave a saddle in PBE0. With ωB97M-V added for such saddles, 9 of the same cases give one, and ωB97M-V is off by a mean of 10 kJ/mol (6.3%), and most on Si2H6, whose saddle lies under its products. Its changes between like molecules are 83% off, and too few are clear for a verdict. Those had too few cases like this molecule's fastest channel to check it. Against 5 measured rates of silanes' and aluminium alkyls' eliminations at high pressure, the rates were off by a mean factor of 18.1 in ωB97M-V, 19.8 in PBE0-D3(BJ) and 86.0 in r²SCAN-D4. As free-energy barriers, in ωB97M-V, 8 differences between them of over 0.2 eV (0.68 on average) were 29% off, and 100% had the right sign. So ωB97M-V missed our pass mark (tenfold, with differences under 50% off and 85% right in sign). No transition metal's rate was checked, nor the slowing at low pressure.", "searched": {"starts_of_the_molecule": 36, "channels_ranked_by_the_learned_potential": 10, "saddles_sought": 1, "saddles_that_it_found": 1}, "channels": [{"reaction": "Cu(hfac)2 → Cu(hfac) + hfac", "how": "a ligand leaves the metal", "products_less_the_molecule": {"enthalpy_at_298_K_kJ_per_mol": {"ωB97M-V": 304.7, "PBE0-D3(BJ)": 319.4, "r²SCAN-D4": 347.7, "ωB97M(2)": 288.2}, "agreement": "They agree on its sign, and span 60 kJ/mol, or 20% of ωB97M-V's.", "the_same_in_plane_waves": {"rev-vdW-DF2": 306.6, "r²SCAN+rVV10": 351.7, "optB88-vdW": 306.7, "RPBE": 260.7}, "PBE0-D3(BJ)_entropy_at_298_K_and_1_bar_J_per_mol_K": 221}, "ceiling_on_the_forward_rate_at_300_°C": {"log10_per_s_in_100_Pa_of_N2": {"ωB97M-V": -6.3, "PBE0-D3(BJ)": -7.7, "r²SCAN-D4": -10.2, "ωB97M(2)": -4.8}, "in_ωB97M-V": {"at_high_pressure": {"log10_per_s": -6.3, "Arrhenius_energy_kJ_per_mol": 308, "log10_of_the_prefactor_per_s": 21.7}, "log10_of_the_share_of_10_Pa_of_this_reactant_that_this_step_alone_would_split_at_equilibrium": -5.9}}}, {"reaction": "Cu(hfac)2 → Cu(CF3C(O)CHCO)(hfac) + CF3", "how": "a covalent bond breaks", "products_less_the_molecule": {"enthalpy_at_298_K_kJ_per_mol": {"ωB97M-V": 305.7, "PBE0-D3(BJ)": 304.9, "r²SCAN-D4": 306.0, "ωB97M(2)": 270.5}, "agreement": "They agree on its sign, and span 35 kJ/mol, or 12% of ωB97M-V's.", "the_same_in_plane_waves": {"rev-vdW-DF2": 269.7, "r²SCAN+rVV10": 311.7, "optB88-vdW": 268.1, "RPBE": 223.4}, "PBE0-D3(BJ)_entropy_at_298_K_and_1_bar_J_per_mol_K": 221}, "ceiling_on_the_forward_rate_at_300_°C": {"log10_per_s_in_100_Pa_of_N2": {"ωB97M-V": -6.6, "PBE0-D3(BJ)": -6.5, "r²SCAN-D4": -6.6, "ωB97M(2)": -3.4}, "in_ωB97M-V": {"at_high_pressure": {"log10_per_s": -6.6, "Arrhenius_energy_kJ_per_mol": 304, "log10_of_the_prefactor_per_s": 21.1}, "log10_of_the_share_of_10_Pa_of_this_reactant_that_this_step_alone_would_split_at_equilibrium": -6.1}}}, {"reaction": "Cu(hfac)2 → Cu(hfac)(CF3) + CF3C(O)CHCO", "how": "C moves from C to Cu, in a form in which a ligand has partly or wholly let go of the metal", "products_less_the_molecule": {"enthalpy_at_298_K_kJ_per_mol": {"ωB97M-V": 243.1, "PBE0-D3(BJ)": 248.7, "r²SCAN-D4": 239.3, "ωB97M(2)": 237.7}, "agreement": "They agree on its sign, and span 11 kJ/mol, or 5% of ωB97M-V's.", "the_same_in_plane_waves": {"rev-vdW-DF2": 203.7, "r²SCAN+rVV10": 243.0, "optB88-vdW": 204.4, "RPBE": 148.8}, "PBE0-D3(BJ)_entropy_at_298_K_and_1_bar_J_per_mol_K": 238}, "saddle": {"notes": "It's the lowest of 24 tries with the learned potential, refined in PBE0-D3(BJ). Only the potential's own saddle, which lies close by, was followed downhill to both sides. At the saddle these bonds of the molecule are already open: Cu–O (3.11 Å). So it may join an isomer of the molecule to a complex of the products. The opening's own barrier wasn't calculated, which makes the rate a ceiling for this route, and another molecule's saddle may be of another kind.", "over_the_molecule": {"enthalpy_at_298_K_kJ_per_mol": {"ωB97M-V": 250.9, "PBE0-D3(BJ)": 248.8, "r²SCAN-D4": 214.7, "ωB97M(2)": 244.2}, "agreement": "They agree on its sign, and span 36 kJ/mol, or 14% of ωB97M-V's.", "the_same_in_plane_waves": {"rev-vdW-DF2": 199.7, "r²SCAN+rVV10": 214.0, "optB88-vdW": 196.2, "RPBE": 207.3}, "PBE0-D3(BJ)_entropy_at_298_K_and_1_bar_J_per_mol_K": 14}, "in_PBE0-D3(BJ)": {"imaginary_wavenumber_cm⁻¹": 194, "breaking": [{"bond": "C–C", "length_Å": 2.154, "PBE0_order": 0.38}, {"bond": "Cu–O", "length_Å": 1.907, "PBE0_order": 0.29}], "forming": [{"bond": "Cu–C", "length_Å": 2.251, "PBE0_order": 0.21}], "atoms_Å": "Cu 0.000 0.000 0.000; O -0.098 1.307 1.385; C -1.082 1.129 2.148; C -1.910 0.025 2.149; H -2.821 -0.016 2.730; C -1.582 -1.122 1.427; O -2.040 -2.115 1.029; C 0.533 -1.493 1.597; F 0.547 -1.340 2.919; F 1.753 -1.051 1.163; F 0.477 -2.778 1.315; C -1.342 2.273 3.133; F -2.448 2.068 3.850; F -0.316 2.384 3.973; F -1.479 3.423 2.481; O 0.080 1.363 -1.348; C 0.109 1.144 -2.581; C 0.100 -0.087 -3.229; H 0.131 -0.124 -4.305; C 0.044 -1.269 -2.505; O 0.002 -1.409 -1.258; C 0.023 -2.610 -3.257; F -1.100 -3.265 -2.979; F 1.054 -3.359 -2.878; F 0.092 -2.446 -4.578; C 0.154 2.430 -3.424; F -0.931 3.163 -3.185; F 0.202 2.175 -4.731; F 1.227 3.146 -3.102"}}, "ceiling_on_the_forward_rate_at_300_°C": {"log10_per_s_in_100_Pa_of_N2": {"ωB97M-V": -9.0, "PBE0-D3(BJ)": -8.8, "r²SCAN-D4": -5.7, "ωB97M(2)": -8.4}, "in_ωB97M-V": {"at_high_pressure": {"log10_per_s": -9.0, "Arrhenius_energy_kJ_per_mol": 257, "log10_of_the_prefactor_per_s": 14.4}, "log10_of_the_share_of_10_Pa_of_this_reactant_that_this_step_alone_would_split_at_equilibrium": -2.7}}}], "these_channels_together": {"conditions": "10 Pa of the vapour in 100 Pa of N2. In ωB97M-V at 300 °C the fastest is Cu(hfac)2 → Cu(hfac) + hfac, which has only a ceiling. It's for single molecules, with no oligomer counted.", "fastest_of_them_at_300_°C": {"ωB97M-V": "Cu(hfac)2 → Cu(hfac) + hfac", "PBE0-D3(BJ)": "Cu(hfac)2 → Cu(CF3C(O)CHCO)(hfac) + CF3", "r²SCAN-D4": "Cu(hfac)2 → Cu(hfac)(CF3) + CF3C(O)CHCO", "ωB97M(2)": "Cu(hfac)2 → Cu(CF3C(O)CHCO)(hfac) + CF3"}, "log10_of_the_ceiling_on_the_forward_rate_per_s": {"100 °C": {"ωB97M-V": -20.9, "PBE0-D3(BJ)": -21.0, "r²SCAN-D4": -16.4, "ωB97M(2)": -16.5}, "200 °C": {"ωB97M-V": -12.0, "PBE0-D3(BJ)": -12.3, "r²SCAN-D4": -9.9, "ωB97M(2)": -8.5}, "300 °C": {"ωB97M-V": -6.1, "PBE0-D3(BJ)": -6.5, "r²SCAN-D4": -5.6, "ωB97M(2)": -3.4}, "400 °C": {"ωB97M-V": -2.0, "PBE0-D3(BJ)": -2.4, "r²SCAN-D4": -2.3, "ωB97M(2)": 0.3}}, "spread_across_methods_in_powers_of_ten": {"100 °C": 4.5, "200 °C": 3.8, "300 °C": 3.1, "400 °C": 2.6}, "°C_at_which_the_ceiling_on_the_forward_rate_reaches_0.01_per_s": {"ωB97M-V": 400, "PBE0-D3(BJ)": 410, "r²SCAN-D4": 410, "ωB97M(2)": 335}, "°C_at_which_Cu(hfac)2 → Cu(hfac) + hfac_alone_would_split_1%_of_10_Pa_of_its_reactant_at_equilibrium": {"ωB97M-V": 520, "PBE0-D3(BJ)": 555, "r²SCAN-D4": 630, "ωB97M(2)": 475}}, "species": [{"species": "Cu(hfac)2", "spin_in_ωB97M-V": "doublet", "spins_relaxed_in_DFT": ["doublet"], "in_PBE0-D3(BJ)": {"ligands": [{"ligand": "hfac", "count": 2, "distances_Å": {"Cu–O": [1.91, 1.911]}, "summed_bond_order": 0.56, "intrinsic_charge_e": -0.65}], "centre's_charge_e": {"intrinsic": 1.3, "Bader": 1.28}, "dipole_moment_D": 0.01, "highest_filled_level_eV": -8.12, "orbital_gap_eV": 4.75, "zero_point_energy_kJ_per_mol": 356.3, "entropy_at_298_K_J_per_mol_K": 714, "atoms_Å": "Cu 0.000 0.000 0.000; O -0.408 1.347 1.293; C -0.604 1.155 2.516; C -0.573 -0.051 3.204; H -0.763 -0.068 4.264; C -0.298 -1.235 2.532; O -0.057 -1.388 1.311; C -0.268 -2.554 3.322; F -0.531 -2.373 4.616; F 0.932 -3.118 3.218; F -1.173 -3.397 2.830; C -0.913 2.449 3.288; F -1.119 2.226 4.585; F 0.103 3.300 3.172; F -2.003 3.026 2.789; O 0.066 1.389 -1.310; C 0.306 1.236 -2.531; C 0.574 0.051 -3.205; H 0.763 0.068 -4.264; C 0.599 -1.156 -2.517; O 0.403 -1.348 -1.294; C 0.900 -2.451 -3.290; F -0.118 -3.298 -3.169; F 1.991 -3.031 -2.797; F 1.101 -2.228 -4.589; C 0.287 2.556 -3.318; F -0.905 3.136 -3.204; F 0.536 2.374 -4.615; F 1.207 3.387 -2.834"}}, {"species": "Cu(hfac)", "spin_in_ωB97M-V": "singlet", "spins_relaxed_in_DFT": ["singlet"], "in_PBE0-D3(BJ)": {"ligands": [{"ligand": "hfac", "count": 1, "distances_Å": {"Cu–O": [1.896, 1.897]}, "summed_bond_order": 0.56, "intrinsic_charge_e": -0.75}], "centre's_charge_e": {"intrinsic": 0.76, "Bader": 0.74}, "atoms_Å": "Cu 0.000 0.000 0.000; O 0.418 -1.448 1.151; C 0.092 -1.191 2.339; C -0.501 -0.048 2.884; H -0.685 -0.065 3.946; C -0.882 1.116 2.208; O -0.790 1.413 0.988; C -1.524 2.246 3.035; F -1.623 1.956 4.333; F -2.752 2.499 2.579; F -0.802 3.360 2.920; C 0.421 -2.352 3.297; F 0.081 -2.102 4.562; F -0.223 -3.454 2.912; F 1.729 -2.607 3.269"}}, {"species": "hfac", "spin_in_ωB97M-V": "doublet", "in_PBE0-D3(BJ)": {"bond_lengths_Å": {"C–O": [1.21], "C–C": [1.45, 1.55], "C–H": [1.08], "C–F": [1.32, 1.33, 1.34]}, "atoms_Å": "O 0.000 0.000 0.000; C 0.477 -0.516 -0.986; C -0.218 -1.626 -1.615; H -1.144 -1.882 -1.111; C 0.162 -2.397 -2.779; O 1.160 -2.242 -3.441; C -0.850 -3.508 -3.155; F -0.460 -4.177 -4.219; F -0.988 -4.362 -2.133; F -2.050 -2.968 -3.398; C 1.816 0.031 -1.541; F 2.754 -0.915 -1.517; F 2.228 1.045 -0.800; F 1.662 0.462 -2.792"}}, {"species": "Cu(CF3C(O)CHCO)(hfac)", "spin_in_ωB97M-V": "singlet", "spins_relaxed_in_DFT": ["singlet", "triplet"], "in_PBE0-D3(BJ)": {"ligands": [{"ligand": "hfac", "count": 1, "distances_Å": {"Cu–O": [1.873, 2.187]}, "summed_bond_order": 0.4, "intrinsic_charge_e": -0.77}, {"ligand": "CF3C(O)CHCO", "count": 1, "distances_Å": {"Cu–O": [1.891]}, "summed_bond_order": 0.26, "intrinsic_charge_e": 0.06}], "centre's_charge_e": {"intrinsic": 0.71, "Bader": 0.75}, "atoms_Å": "Cu 0.000 0.000 0.000; O 0.971 -1.479 0.615; C 2.215 -1.574 0.714; C 3.205 -0.645 0.406; H 4.233 -0.927 0.564; C 2.937 0.631 -0.094; O 1.831 1.145 -0.344; C 4.133 1.558 -0.384; F 4.035 2.673 0.346; F 5.316 1.003 -0.121; F 4.130 1.918 -1.672; C 2.656 -2.942 1.265; F 2.145 -3.130 2.483; F 3.981 -3.067 1.357; F 2.210 -3.921 0.477; O -0.099 5.389 -1.999; C -0.219 4.324 -1.615; C -0.244 3.072 -1.157; H 0.732 2.626 -0.940; C -1.406 2.299 -0.937; O -1.415 1.146 -0.510; C -2.800 2.881 -1.235; F -3.413 2.150 -2.155; F -3.537 2.890 -0.133; F -2.718 4.139 -1.690"}}, {"species": "CF3", "spin_in_ωB97M-V": "doublet", "in_PBE0-D3(BJ)": {"bond_lengths_Å": {"C–F": [1.31]}, "atoms_Å": "F 0.000 0.000 0.000; C -1.073 -0.667 -0.357; F -0.762 -1.827 -0.888; F -1.831 0.041 -1.162"}}, {"species": "Cu(hfac)(CF3)", "spin_in_ωB97M-V": "doublet", "spins_relaxed_in_DFT": ["doublet"], "in_PBE0-D3(BJ)": {"ligands": [{"ligand": "CF3", "count": 1, "distances_Å": {"Cu–C": [1.92]}, "summed_bond_order": 0.62, "intrinsic_charge_e": -0.45}, {"ligand": "hfac", "count": 1, "distances_Å": {"Cu–O": [1.874, 1.925]}, "summed_bond_order": 0.54, "intrinsic_charge_e": -0.66}], "centre's_charge_e": {"intrinsic": 1.1, "Bader": 1.02}, "atoms_Å": "Cu 0.000 0.000 0.000; F -0.333 -1.802 2.038; C -0.278 -1.767 0.695; F -1.406 -2.340 0.244; F 0.743 -2.582 0.329; O 0.704 1.507 -0.863; C 0.147 2.636 -0.881; C -1.056 2.997 -0.295; H -1.408 4.009 -0.398; C -1.825 2.082 0.424; O -1.587 0.874 0.653; C -3.154 2.557 1.041; F -4.163 1.864 0.522; F -3.380 3.851 0.817; F -3.138 2.362 2.356; C 0.948 3.692 -1.659; F 2.145 3.852 -1.101; F 1.121 3.292 -2.917; F 0.338 4.875 -1.680"}}, {"species": "CF3C(O)CHCO", "spin_in_ωB97M-V": "singlet", "in_PBE0-D3(BJ)": {"bond_lengths_Å": {"C–O": [1.14, 1.2], "C–C": [1.33, 1.45, 1.55], "C–H": [1.08], "C–F": [1.33, 1.34]}, "atoms_Å": "O 0.000 0.000 0.000; C -0.974 -0.500 -0.333; C -2.079 -1.060 -0.805; H -2.191 -1.043 -1.882; C -3.133 -1.683 -0.038; O -4.113 -2.182 -0.526; C -3.008 -1.709 1.504; F -1.849 -1.172 1.923; F -3.997 -1.016 2.056; F -3.063 -2.957 1.952"}}], "relaxed_again_in_plane_waves": {"method": "From the same search, relaxed in rev-vdW-DF2 with the spin held, and with vibrations by finite differences. Its entropy is harmonic, at 1 bar, with softer modes raised to 50 cm⁻¹.", "species": [{"species": "Cu(hfac)2", "in_rev-vdW-DF2": {"spin": "doublet", "entropy_at_298_K_J_per_mol_K": 748, "wavenumbers_cm⁻¹_(imaginary_as_negative)": "6 13 14 16 16 24 43 69 86 92 102 103 105 110 121 164 201 205 243 243 245 258 262 264 268 303 312 344 346 370 401 459 491 491 501 505 505 506 510 567 574 576 585 654 664 710 710 718 719 752 753 792 795 811 812 936 939 1079 1089 1102 1104 1106 1107 1117 1121 1127 1132 1142 1148 1200 1203 1281 1288 1448 1464 1522 1523 1587 1598 3168 3168"}}]}, "run_times": ["search over shapes, conformers and spins, with the learned potential OrbMol-v2, 2 runs (25 to 29 atoms): 108 to 172 s each on 16 vCPUs (AMD EPYC, Intel Xeon).", "rev-vdW-DF2 relaxations and vibrations in plane waves, in the DFT code (29 atoms): 3,362 s on 16 vCPUs (AMD EPYC).", "single points in four functionals in plane waves, in the DFT code, 5 runs (19 to 29 atoms): 111 to 167 s each on 16 vCPUs (AMD EPYC).", "PBE0-D3(BJ) relaxations and vibrations, in the DFT code, 3 runs (19 to 29 atoms): 736 to 4,026 s each on 16 vCPUs (AMD EPYC).", "single points in four functionals, with PBE0's charges and bond orders, in the DFT code, 4 runs (19 to 29 atoms): 197 to 436 s each on 16 vCPUs (AMD EPYC).", "survey of the ways to fall apart, with the learned potential OrbMol-v2 (29 atoms): 94 s on 16 vCPUs (AMD EPYC).", "search over shapes, conformers and spins, with the learned potential OrbMol-v2, 5 runs (4 to 19 atoms): 18 to 157 s each on 4 vCPUs (AMD EPYC).", "PBE0-D3(BJ) relaxations and vibrations, in the DFT code, 2 runs (14 to 15 atoms): 176 to 287 s each on 8 vCPUs (AMD EPYC).", "single points in four functionals, with PBE0's charges and bond orders, in the DFT code, 2 runs (14 to 15 atoms): 72 to 473 s each on 8 vCPUs (AMD EPYC).", "single points in four functionals in plane waves, in the DFT code, 4 runs (4 to 15 atoms): 40 to 220 s each on 8 vCPUs (AMD EPYC).", "PBE0-D3(BJ) relaxations and vibrations, in the DFT code, 2 runs (4 to 10 atoms): 24 to 111 s each on 4 vCPUs (AMD EPYC).", "single points in four functionals, with PBE0's charges and bond orders, in the DFT code, 2 runs (4 to 10 atoms): 15 to 70 s each on 4 vCPUs (AMD EPYC).", "search for a saddle point, with the learned potential OrbMol-v2 (29 atoms): 400 s on 16 vCPUs (AMD EPYC).", "PBE0-D3(BJ) saddle search and vibrations, in the DFT code (29 atoms): 3,409 s on 16 vCPUs (AMD EPYC)."]}